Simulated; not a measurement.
{"formula": "BaSbS2F", "space_group": "P4/nmm", "property": "orbital make-up of the electronic states", "method": {"name": "r²SCAN, with Löwdin's projections of the states", "program": "our DFT code", "known_error": "In our tests on 61 crystals, our DFT code and VASP agreed within 0.05 eV on a centre and 1 point on a share nine times in ten, but another choice of orbitals often changes a share by 10 to 60% of itself, and typically moves a centre by 0.1 eV, or by 0.3 for an early metal's d and 0.7 for a metal's p."}, "notes": ["Our DFT code projects the states on free atoms' orbitals, made orthogonal by Löwdin's method, and our own script averages over energy, so counts and shares are approximate.", "A shell's centre is the mean energy of the middle 80% of its filled states, over all its element's atoms, and its marks are the means around their 10% and 90% points. Its count includes its share of the bonds, so a formally empty shell has one too.", "What a shell has below the lowest energy that is counted, as in the 2s bands of N, O and F, is left out, so its count can be short.", "Energies are from the valence-band top, and states are counted down to −12 eV, or −17 for Ba 5p and Sb 5s. A shell may have gaps between its marks, so its centre is a mean and needn't be a level. Weight in a distant band can pull a mark far out, and the centre too.", "The shares of the highest filled and the lowest empty state are means over any states that are degenerate with them. Those within 0.3 eV can differ, since a flatter band nearby can outweigh that state.", "The rest of the states lies in shells that aren't named, such as most elements' outer s, or in no orbital, as between the atoms. Most metals' empty p shells aren't projected on, so their neighbours' counts and shares take in part of that weight.", "The empty d shell of Ba is projected on for the shares, and not for the counts.", "The d shell of Ba is wide enough to take in part of the neighbours' states, so its weight in the filled states can be too high.", "These states are calculated without spin–orbit coupling, which would split Ba 5p and Sb 5p."], "caution": "The crystal's structure or ground state is in some doubt; see the notes after the results.", "structure": {"origin_choice": 2, "cell": {"a": 4.101, "c": 14.302}, "sites": [["Ba", "2c", 0.25, 0.25, 0.1139], ["Sb", "2c", 0.25, 0.25, 0.6275], ["S", "2c", 0.25, 0.25, 0.3847], ["S", "2c", 0.25, 0.25, 0.7934], ["F", "2a", 0.75, 0.25, 0]], "relaxed_in": "r²SCAN", "starting_structure": "a calculated one from the Open Quantum Materials Database"}, "values": {"filled_shells": {"Ba 5p": {"electrons_per_atom": 6.0, "centre_eV": -11.76, "lower_mark_eV": -12.4, "upper_mark_eV": -10.4}, "Sb 5s": {"electrons_per_atom": 1.9, "centre_eV": -8.57, "lower_mark_eV": -13.3, "upper_mark_eV": -2.0}, "Sb 5p": {"electrons_per_atom": 2.0, "centre_eV": -3.5, "lower_mark_eV": -5.3, "upper_mark_eV": -1.7}, "S 3p": {"electrons_per_atom": 4.8, "centre_eV": -2.26, "lower_mark_eV": -4.9, "upper_mark_eV": -0.9}, "F 2p": {"electrons_per_atom": 5.8, "centre_eV": -4.45, "lower_mark_eV": -4.9, "upper_mark_eV": -3.9}}, "shares_within_0.3_eV_of_the_valence_band_top_percent": {"S 3p": 63, "Sb 5s": 17, "Sb 5p": 15, "Ba 5d": 1, "the rest": 4}, "shares_within_0.3_eV_of_the_conduction_band_bottom_percent": {"Sb 5p": 66, "S 3p": 15, "Ba 5d": 2, "Sb 5s": 1, "the rest": 15}, "shares_of_the_highest_filled_state_percent": {"S 3p": 69, "Sb 5s": 21, "Sb 5p": 7, "Ba 5d": 1, "the rest": 2}, "shares_of_the_lowest_empty_state_percent": {"Sb 5p": 70, "S 3p": 9, "Ba 5d": 2, "the rest": 19}}, "ground_state": {"method": "r²SCAN", "program": "our DFT code", "energy_above_hull_meV_per_atom": 96, "magnetic_order": "none"}, "notes_on_the_results": {"notes": ["The highest energy at which Ba 5p holds most of the states is −11.20 eV, and the next band begins 2.20 eV above that.", "The remaining notes are on the crystal's structure and ground state.", "The crystal lies 96 meV per atom above another structure of this formula, one built by analogy with a form of BaSbSe₂F, in space group P-1.", "In r²SCAN, a gap as narrow as this crystal's is often half the real one, or less."]}, "run_times": {"this_property": ["Our DFT code, r²SCAN single point with density of states, 2 runs (10 atoms, 147 k-points, 784-point k-mesh for the density of states): 10 to 13 s each on 16 vCPUs (AMD EPYC).", "Of these, the runs added for the analysis of the shells (methods run: r²SCAN) used 2.7 vCPU-minutes.", "Of these, the runs added for the analysis of the band edges (methods run: r²SCAN) used 3.5 vCPU-minutes.", "A calculation may also rest on runs that weren't added for it."]}}